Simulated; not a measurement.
{"formula": "C18H14N4O3", "space_group": "P-1", "property": "orbital make-up of the electronic states", "method": {"name": "r²SCAN+rVV10, with Löwdin's projections of the states", "program": "our DFT code", "known_error": "In our tests on 61 crystals, our DFT code and VASP agreed within 0.05 eV on a centre and 1 point on a share nine times in ten, but another choice of orbitals often changes a share by 10 to 60% of itself, and typically moves a centre by 0.1 eV, or by 0.3 for an early metal's d and 0.7 for a metal's p."}, "notes": ["Our DFT code projects the states on free atoms' orbitals, made orthogonal by Löwdin's method, and our own script averages over energy, so counts and shares are approximate.", "A shell's centre is the mean energy of the middle 80% of its filled states, over all its element's atoms, and its marks are the means around their 10% and 90% points. Its count includes its share of the bonds, so a formally empty shell has one too.", "What a shell has below the lowest energy that is counted, as in the 2s bands of N, O and F, is left out, so its count can be short.", "Energies are from the valence-band top, and states are counted down to −12 eV. A shell may have gaps between its marks, so its centre is a mean and needn't be a level. Weight in a distant band can pull a mark far out, and the centre too.", "The shares of the highest filled and the lowest empty state are means over any states that are degenerate with them. Those within 0.3 eV can differ, since a flatter band nearby can outweigh that state.", "The rest of the states lies in shells that aren't named, such as most elements' outer s, or in no orbital, as between the atoms.", "The remaining notes are on the crystal's structure and ground state.", "In a crystal of molecules, the gap in r²SCAN+rVV10 was typically 35 to 45% narrower than by G₀W₀ in our tests."], "values": {"filled_shells": {"C 2p": {"electrons_per_atom": 2.6, "centre_eV": -5.09, "lower_mark_eV": -9.3, "upper_mark_eV": -1.5}, "H 1s": {"electrons_per_atom": 0.6, "centre_eV": -6.32, "lower_mark_eV": -9.8, "upper_mark_eV": -3.5}, "O 2p": {"electrons_per_atom": 4.5, "centre_eV": -4.16, "lower_mark_eV": -8.6, "upper_mark_eV": -0.8}, "N 2p": {"electrons_per_atom": 3.1, "centre_eV": -4.66, "lower_mark_eV": -8.5, "upper_mark_eV": -1.4}}, "shares_within_0.3_eV_of_the_valence_band_top_percent": {"C 2p": 57, "O 2p": 29, "N 2p": 12, "the rest": 1}, "shares_within_0.3_eV_of_the_conduction_band_bottom_percent": {"C 2p": 61, "N 2p": 28, "O 2p": 8, "the rest": 3}, "shares_of_the_highest_filled_state_percent": {"C 2p": 58, "O 2p": 27, "N 2p": 13, "the rest": 1}, "shares_of_the_lowest_empty_state_percent": {"C 2p": 61, "N 2p": 28, "O 2p": 8, "the rest": 4}}, "structure": {"cell": {"a": 5.436, "b": 12.215, "c": 12.503, "alpha": 69.22, "beta": 87.63, "gamma": 77.28}, "sites": [["C", "2i", -0.007, 0.0507, 0.1467], ["C", "2i", 0.001, 0.8123, 0.2291], ["C", "2i", 0.0163, 0.5823, 0.7191], ["C", "2i", 0.0549, 0.3927, 0.3947], ["C", "2i", 0.1031, 0.49, 0.1929], ["C", "2i", 0.1667, -0.0013, 0.8965], ["C", "2i", 0.1686, 0.8539, 0.2769], ["C", "2i", 0.1689, 0.9763, 0.2355], ["C", "2i", 0.2475, 0.441, 0.4188], ["C", "2i", 0.2946, 0.5395, 0.216], ["C", "2i", 0.2997, 0.0052, 0.5923], ["C", "2i", 0.3119, 0.1479, 0.2602], ["C", "2i", 0.3413, 0.0246, 0.2849], ["C", "2i", 0.3527, 0.6351, 0.0077], ["C", "2i", 0.366, 0.513, 0.3305], ["C", "2i", 0.4076, 0.6227, 0.1229], ["C", "2i", 0.4571, 0.0508, 0.6398], ["C", "2i", 0.4732, 0.1911, 0.3086], ["H", "2i", -0.0036, 0.7178, 0.2611], ["H", "2i", 0.0205, 0.8535, 0.89], ["H", "2i", 0.0436, 0.5091, 0.1051], ["H", "2i", 0.1495, 0.7227, 0.5454], ["H", "2i", 0.1633, 0.6202, 0.7387], ["H", "2i", 0.1411, 0.0584, 0.5334], ["H", "2i", 0.1607, 0.2133, 0.2037], ["H", "2i", 0.3029, 0.9419, 0.9657], ["H", "2i", 0.293, 0.7901, 0.3471], ["H", "2i", 0.2904, 0.1855, 0.9165], ["H", "2i", 0.3016, 0.4206, 0.5074], ["H", "2i", 0.417, 0.1473, 0.6166], ["H", "2i", 0.4601, 0.2852, 0.2922], ["H", "2i", 0.5161, 0.5499, 0.3488], ["O", "2i", 0.0544, 0.6777, 0.5169], ["O", "2i", 0.1875, 0.8448, 0.5692], ["O", "2i", 0.3683, 0.2371, 0.9499], ["N", "2i", 0.1625, 0.1164, 0.8573], ["N", "2i", 0.2993, 0.6461, 0.9153], ["N", "2i", 0.336, 0.8849, 0.6177], ["N", "2i", 0.458, 0.3113, 0.8558]], "relaxed_in": "r²SCAN+rVV10", "starting_structure": "a measured one from the Crystallography Open Database"}, "ground_state": {"method": "r²SCAN+rVV10", "program": "our DFT code", "energy_above_hull_meV_per_atom": 328, "magnetic_order": "none"}, "run_times": {"this_property": ["Our DFT code, r²SCAN+rVV10 single point with density of states (78 atoms, 45 k-points, 275-point k-mesh for the density of states): 2.5 min on 16 vCPUs (AMD EPYC)."]}}